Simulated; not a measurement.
{"formula": "ScZr2Au6", "space_group": "C2/m", "property": "Mössbauer parameters", "of": {"nucleus": "197Au"}, "method": {"name": "r²SCAN", "program": "dft", "known_error": "Those of linear gold(I) were 11 to 38% too small, and those of square-planar gold(III) up to 1.9 mm/s off, most of all where the measured one is near zero."}, "notes": ["Spin–orbit coupling is left out, which can move the gradients at and beside Au. In our tests it moved some heavy elements' by next to nothing, and Bi's in Bi₂Se₃ by over half.", "The line was fitted to shifts from −1.47 to +2.45 mm/s, so one outside that range may be further off."], "structure": {"cell": {"a": 5.006, "b": 15.526, "c": 5.009, "beta": 119.64}, "sites": [["Sc", "2a", 0, 0, 0], ["Zr", "4h", 0, 0.1642, 0.5], ["Au", "4i", 0.3311, 0, 0.6685], ["Au", "8j", 0.1693, 0.3353, 0.8353]], "relaxed_in": "r²SCAN", "starting_structure": "a calculated one from the Alexandria database"}, "values": {"sites": {"Au1": {"isomer_shift_mm_per_s": null, "quadrupole_splitting_mm_per_s": -0.94, "Vzz_1e21_V_per_m2": -8.77, "asymmetry": 0.29, "Vzz_axis": "along its bonds to Au and Sc"}, "Au2": {"isomer_shift_mm_per_s": null, "quadrupole_splitting_mm_per_s": -1.65, "Vzz_1e21_V_per_m2": -14.4, "asymmetry": 0.71, "Vzz_axis": "at 32° to its shortest bond (to Au)"}}}, "ground_state": {"method": "r²SCAN", "program": "dft", "energy_above_hull_meV_per_atom": 47, "magnetic_order": "none"}, "notes_on_the_results": {"notes": ["The parameters are for atoms at rest. Velocities are for the γ ray of 77.3 keV. The splitting has the sign of eQVzz, for the ground level's tabulated quadrupole moment Q of +547 mb (Stone, IAEA, INDC(NDS)-0833, 2021). A site's number counts its element's sites in the structure's order.", "At Au1 the isomer shift comes out as +4.53 mm/s.", "At Au2 the isomer shift comes out as +4.30 mm/s.", "By Löwdin's projections in the DFT code, Au1's d orbitals hold 9.62 electrons, and dxy + dx²−y² − (dxz + dyz)/2 − dz² is +0.03, with z along the axis of Vzz; Au2's d orbitals hold 9.59 electrons, and dxy + dx²−y² − (dxz + dyz)/2 − dz² is +0.04, with z along the axis of Vzz. These counts move charge from anions to cations, so they compare only between sites with like neighbours, and to about 0.03 electron. A positive imbalance makes Vzz more positive, but uneven p orbitals, which aren't counted, often outweigh it.", "The isomer shift is against a source in Pt, from the density at the nucleus by a straight line that is fitted to the measured shifts of 12 sites. It misses those by nearly a fifth of their range, so the shift isn't given as a value."]}, "run_times": {"this_property": ["r²SCAN single point with electric field gradients (9 atoms, 2,808 k-points): 52 s on 16 vCPUs (Intel Xeon).", "r²SCAN single point with electric field gradients on a coarser k-mesh as a check (9 atoms, 1,404 k-points): 56 s on 16 vCPUs (Intel Xeon).", "r²SCAN single point (9 atoms, 600 k-points): 18 s on 16 vCPUs (AMD EPYC).", "Together these used 34 vCPU-minutes."]}}